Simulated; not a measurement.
{"formula": "Pt5PbSi", "space_group": "P4/mmm", "property": "orbital make-up of the electronic states", "method": {"name": "r²SCAN, with Löwdin's projections of the states", "program": "our DFT code", "known_error": "In our tests on 61 crystals, our DFT code and VASP agreed within 0.05 eV on a centre and 1 point on a share nine times in ten, but another choice of orbitals often changes a share by 10 to 60% of itself, and typically moves a centre by 0.1 eV, or by 0.3 for an early metal's d and 0.7 for a metal's p."}, "notes": ["Our DFT code projects the states on free atoms' orbitals, made orthogonal by Löwdin's method, and our own script averages over energy, so counts and shares are approximate.", "A shell's centre is the mean energy of the middle 80% of its filled states, over all its element's atoms, and its marks are the means around their 10% and 90% points. Its count includes its share of the bonds, so a formally empty shell has one too.", "Energies are from the Fermi level, and states are counted down to −12 eV, or −17 for Pb 6s, Pb 6p and Si 3p. A shell may have gaps between its marks, so its centre is a mean and needn't be a level. Weight in a distant band can pull a mark far out, and the centre too.", "Densities of states are of both spins, and are converged to about 5%, except beside narrow peaks and in dips. Those at the Fermi level are averaged over about 0.1 eV, so beside a steep edge they take in its tail.", "The rest of the states lies in shells that aren't named, such as most elements' outer s, or in no orbital, as between the atoms. Most metals' empty p shells aren't projected on, so their neighbours' counts and shares take in part of that weight.", "These states are calculated without spin–orbit coupling, which would split Pb 6p and Pt 5d."], "structure": {"cell": {"a": 3.994, "c": 7.219}, "sites": [["Pt", "1a", 0, 0, 0], ["Pt", "4i", 0, 0.5, 0.3033], ["Pb", "1c", 0.5, 0.5, 0], ["Si", "1b", 0, 0, 0.5]], "relaxed_in": "r²SCAN", "starting_structure": "a calculated one from the Materials Project"}, "values": {"filled_shells": {"Pt 5d": {"electrons_per_atom": 9.1, "centre_eV": -3.41, "lower_mark_eV": -5.9, "upper_mark_eV": -1.3}, "Pb 6s": {"electrons_per_atom": 1.6, "centre_eV": -9.06, "lower_mark_eV": -11.2, "upper_mark_eV": -1.4}, "Pb 6p": {"electrons_per_atom": 2.4, "centre_eV": -4.86, "lower_mark_eV": -7.4, "upper_mark_eV": -1.6}, "Si 3p": {"electrons_per_atom": 2.8, "centre_eV": -5.22, "lower_mark_eV": -7.4, "upper_mark_eV": -1.3}}, "states_at_the_fermi_level_per_eV_per_atom": 0.16, "mean_states_per_eV_per_atom_in_ranges_from_the_fermi_level": {"−1.5 to 0 eV": 0.65, "−0.3 to 0 eV": 0.15, "0 to 0.3 eV": 0.17, "0 to 1.5 eV": 0.37}, "shares_at_the_fermi_level_percent": {"Pt 5d": 68, "Pb 6p": 11, "Si 3p": 3, "Pb 6s": 3, "the rest": 14}, "states_at_the_fermi_level_per_eV_per_atom_of_its_element": {"Pt 5d": 0.16, "Pb 6s": 0.034, "Pb 6p": 0.13, "Si 3p": 0.038}}, "ground_state": {"method": "r²SCAN", "program": "our DFT code", "energy_above_hull_meV_per_atom": 16, "magnetic_order": "none"}, "notes_on_the_results": {"notes": ["Within 1.5 eV of the Fermi level the density of states, per eV and atom and averaged over about 0.1 eV, is highest (1.35) at the lower end of that range. Within 1.5 eV of the Fermi level it is lowest (0.14) at −0.15 eV."]}, "run_times": {"this_property": ["Our DFT code, r²SCAN single point with density of states (7 atoms, 405 k-points, 2,601-point k-mesh for the density of states): 52 s on 4 vCPUs (AMD EPYC)."]}}